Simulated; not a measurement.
{"material": "amorphous Hf₀.₈Al₀.₂O₁.₉ on GaSb", "family": "amorphous insulators on silicon, germanium and other cubic channels", "design": {"channel": "GaSb", "host": "Hf", "guest": "Al", "share": 0.2, "nitrogen": 0}, "what": "one periodic stack of amorphous Hf₀.₈Al₀.₂O₁.₉ and GaSb(001), with two interfaces", "formula": "Al10Ga48Hf40O107Sb40", "method": "A stack is periodic, with two abrupt interfaces on GaSb(001), and has no native oxide, interlayer, hydrogen or fixed charge. Both of the channel's faces end in Ga. The insulator has just enough extra anions to take the electrons of the faces' cut bonds. The insulator was melted and quenched between the faces by the learned potential PET-MAD, with every mass set to 25 u, under restraints that keep the channel whole, its back bonds free of anions, the anions apart and the film unpolarised. Then r²SCAN relaxed it for up to about eight steps at one k-point, with the channel's inner planes held, and lined up the two sides by the potentials at their atoms. The insulator's edges are medians over 6 cells of the glass alone, which PET-MAD quenched and r²SCAN relaxed. They are from PBE0 with 1/ε∞ of exact exchange, in one snapshot of PET-MAD's zero-point and 300 K vibrations. The channel's edges are HSE06's at r²SCAN's lattice, with the valence edge raised as spin–orbit coupling raises r²SCAN's. The code is our DFT code, but for the channel's lattice and spin–orbit shift and the glass's ε∞, which are VASP's.", "check_against_measurements": {"summary": "This method failed its check, against internal photoemission from one group on 12 channels and photoemission from seven groups on silicon. Between channels, a change in the insulator's conduction edge over the channel's valence edge was 0.68 eV off (root mean square), where 0.5 was allowed and predicting no change gives 0.70. A change of insulator was 0.69 eV off for electrons, against 0.64, and 0.87 for holes, against 0.92. Without silica, both were about twice as far off as predicting no change. Against internal photoemission, the conduction edges of insulators other than silica lay 0.5 eV too low on silicon, on average, and 0.5 eV too high on germanium. Barriers for holes were 0.7 eV too high on average, and Al₂O₃'s and HfO₂'s on silicon 0.9 to 2.3 eV too high. Nine of the alloy channels weren't compared, SiGe among them. The channel's gap, which the barrier for electrons subtracts, is unchecked, as are the density, the permittivity and the bonds.", "properties": {}}, "caveats": ["The potential feels no long-range field, and it sets where the ions near the interface end up, and so the interface's dipole. Melting eight pairs again in r²SCAN moved their mean barriers by up to 0.7 eV, and the standard errors leave that out.", "A stack has a gap if r²SCAN gives it over 0.3 eV at its one k-point. The others are averaged in, and the mean is unsound if they are the majority.", "By our own rule, a cell is partly crystallised if its cations' strongest Bragg peak is over half a perfect crystal's. Glassy ones have 0.15 to 0.4 of it, and some lie between.", "The hybrid's gaps of these glasses can miss those of real films by about 2 eV either way. Silica's is 9.9 eV against a measured 8.9 (Afanas'ev and Stesmans, 2000)."], "this_stack": {"electron_barrier_ev": 2.428, "hole_barrier_ev": 3.445, "r2scan_gap_at_one_k_point_ev": 1.09}, "mean_of_all_stacks": {"electron_barrier_ev": 2.382, "hole_barrier_ev": 3.492, "percent_with_a_gap": 100.0}, "partly_crystallised": false, "strongest_bragg_peak_of_the_cations": 0.152, "mean_atom_of_the_channel_faces": {"bonds_to_insulator_anions": 2.062, "bonds_to_insulator_cations": 0.0, "bonds_along_the_face": 0.0, "share_with_under_four_bonds": 0.0}, "largest_force_left_ev_angstrom": 0.206, "quench_ps": 13.8, "structure_from_learned_potential": {"lattice_angstrom": [[12.272, 0.0, 0.0], [0.0, 12.272, 0.0], [0.0, 0.0, 30.954]], "sites_fractional": [["Ga", 0.9863, 0.9625, 0.4976], ["Ga", 0.2667, 0.2808, 0.4979], ["Ga", 0.0387, 0.5155, 0.4924], ["Ga", 0.2302, 0.7146, 0.5048], ["Ga", 0.4955, 0.0004, 0.491], ["Ga", 0.6996, 0.2089, 0.4991], ["Ga", 0.4745, 0.4639, 0.4975], ["Ga", 0.7808, 0.7853, 0.4902], ["Sb", 0.1329, 0.3749, 0.4413], ["Sb", 0.3631, 0.1266, 0.4474], ["Sb", 0.1271, 0.857, 0.4492], ["Sb", 0.3784, 0.623, 0.4509], ["Sb", 0.6209, 0.3655, 0.4482], ["Sb", 0.8682, 0.1144, 0.4523], ["Sb", 0.6295, 0.8815, 0.4433], ["Sb", 0.8823, 0.6243, 0.4488], ["Ga", 0.9948, 0.2454, 0.3989], ["Ga", 0.2452, 0.9953, 0.3984], ["Ga", 0.9993, 0.7463, 0.3963], ["Ga", 0.2571, 0.5056, 0.3961], ["Ga", 0.4947, 0.2456, 0.3972], ["Ga", 0.7534, 0.0039, 0.3951], ["Ga", 0.4994, 0.7481, 0.3983], ["Ga", 0.7502, 0.4978, 0.3992], ["Sb", 0.125, 0.125, 0.3469], ["Sb", 0.375, 0.375, 0.3469], ["Sb", 0.125, 0.625, 0.3469], ["Sb", 0.375, 0.875, 0.3469], ["Sb", 0.625, 0.125, 0.3469], ["Sb", 0.875, 0.375, 0.3469], ["Sb", 0.625, 0.625, 0.3469], ["Sb", 0.875, 0.875, 0.3469], ["Ga", 0.0, 0.0, 0.2973], ["Ga", 0.25, 0.25, 0.2973], ["Ga", 0.0, 0.5, 0.2973], ["Ga", 0.25, 0.75, 0.2973], ["Ga", 0.5, 0.0, 0.2973], ["Ga", 0.75, 0.25, 0.2973], ["Ga", 0.5, 0.5, 0.2973], ["Ga", 0.75, 0.75, 0.2973], ["Sb", 0.125, 0.375, 0.2478], ["Sb", 0.375, 0.125, 0.2478], ["Sb", 0.125, 0.875, 0.2478], ["Sb", 0.375, 0.625, 0.2478], ["Sb", 0.625, 0.375, 0.2478], ["Sb", 0.875, 0.125, 0.2478], ["Sb", 0.625, 0.875, 0.2478], ["Sb", 0.875, 0.625, 0.2478], ["Ga", 0.0, 0.25, 0.1982], ["Ga", 0.25, 0.0, 0.1982], ["Ga", 0.0, 0.75, 0.1982], ["Ga", 0.25, 0.5, 0.1982], ["Ga", 0.5, 0.25, 0.1982], ["Ga", 0.75, 0.0, 0.1982], ["Ga", 0.5, 0.75, 0.1982], ["Ga", 0.75, 0.5, 0.1982], ["Sb", 0.125, 0.125, 0.1487], ["Sb", 0.375, 0.375, 0.1487], ["Sb", 0.125, 0.625, 0.1487], ["Sb", 0.375, 0.875, 0.1487], ["Sb", 0.625, 0.125, 0.1487], ["Sb", 0.875, 0.375, 0.1487], ["Sb", 0.625, 0.625, 0.1487], ["Sb", 0.875, 0.875, 0.1487], ["Ga", 0.0023, 0.9983, 0.0959], ["Ga", 0.2523, 0.2495, 0.0984], ["Ga", 0.0014, 0.4952, 0.0981], ["Ga", 0.2494, 0.7545, 0.0973], ["Ga", 0.5016, 0.001, 0.0966], ["Ga", 0.7518, 0.2478, 0.0955], ["Ga", 0.5086, 0.4919, 0.0997], ["Ga", 0.7557, 0.7456, 0.1021], ["Sb", 0.1285, 0.3752, 0.0466], ["Sb", 0.3855, 0.1413, 0.047], ["Sb", 0.133, 0.8814, 0.0449], ["Sb", 0.3809, 0.6189, 0.053], ["Sb", 0.6503, 0.3978, 0.0474], ["Sb", 0.8737, 0.1141, 0.043], ["Sb", 0.6395, 0.8638, 0.0513], ["Sb", 0.8737, 0.6242, 0.0492], ["Ga", 0.0336, 0.2166, 0.0003], ["Ga", 0.2506, 0.0301, 0.9967], ["Ga", 0.0167, 0.7249, 0.0016], ["Ga", 0.2342, 0.531, 0.0019], ["Ga", 0.5028, 0.3011, 0.0027], ["Ga", 0.7806, 0.946, 0.9934], ["Ga", 0.5387, 0.7056, 0.0082], ["Ga", 0.7549, 0.5496, 0.983], ["O", 0.1454, 0.5892, 0.5248], ["O", 0.1623, 0.7758, 0.6842], ["O", 0.1552, 0.4193, 0.7975], ["O", 0.2621, 0.5317, 0.9398], ["O", 0.9809, 0.8477, 0.6179], ["Al", 0.0758, 0.3326, 0.564], ["O", 0.7164, 0.7743, 0.8136], ["O", 0.1167, 0.0123, 0.9063], ["O", 0.4126, 0.4022, 0.8763], ["O", 0.1785, 0.28, 0.8586], ["O", 0.7799, 0.2554, 0.5481], ["O", 0.3754, 0.2653, 0.7013], ["O", 0.768, 0.6458, 0.9274], ["Hf", 0.4845, 0.5267, 0.8287], ["O", 0.4424, 0.6115, 0.896], ["O", 0.9487, 0.48, 0.6221], ["Hf", 0.2453, 0.1768, 0.7171], ["O", 0.23, 0.6846, 0.8594], ["O", 0.008, 0.8928, 0.7129], ["O", 0.0092, 0.1578, 0.8407], ["O", 0.3675, 0.3755, 0.5181], ["O", 0.0363, 0.081, 0.6262], ["Hf", 0.5412, 0.7193, 0.7594], ["O", 0.1431, 0.1283, 0.9781], ["Hf", 0.3056, 0.3531, 0.8251], ["O", 0.894, 0.3929, 0.8778], ["O", 0.8553, 0.4589, 0.9523], ["O", 0.0903, 0.2041, 0.7428], ["O", 0.4883, 0.2969, 0.5981], ["Hf", 0.6545, 0.9919, 0.6421], ["O", 0.1528, 0.6535, 0.9886], ["O", 0.3746, 0.0618, 0.7435], ["O", 0.988, 0.4138, 0.5321], ["O", 0.7088, 0.7494, 0.5409], ["O", 0.1603, 0.0563, 0.6894], ["Hf", 0.0342, 0.7217, 0.7253], ["Al", 0.7213, 0.5494, 0.811], ["O", 0.4237, 0.9069, 0.5268], ["O", 0.4487, 0.3928, 0.7864], ["O", 0.93, 0.9258, 0.8056], ["O", 0.6027, 0.2492, 0.8781], ["O", 0.7233, 0.4072, 0.8106], ["Hf", 0.5093, 0.4536, 0.6068], ["Hf", 0.6397, 0.913, 0.8264], ["Hf", 0.1563, 0.5822, 0.814], ["O", 0.5534, 0.2069, 0.9607], ["O", 0.9, 0.116, 0.7327], ["Al", 0.3903, 0.4867, 0.9226], ["O", 0.4986, 0.0698, 0.9042], ["O", 0.6655, 0.1357, 0.6041], ["O", 0.1502, 0.8186, 0.9187], ["O", 0.7991, 0.207, 0.8243], ["O", 0.6259, 0.5721, 0.8602], ["O", 0.5228, 0.0479, 0.8099], ["O", 0.7595, 0.9885, 0.6965], ["O", 0.3383, 0.0894, 0.5753], ["O", 0.5569, 0.4298, 0.6744], ["O", 0.9909, 0.6664, 0.9423], ["O", 0.7871, 0.5371, 0.6828], ["Hf", 0.7445, 0.1685, 0.7128], ["Hf", 0.0953, 0.9172, 0.6556], ["O", 0.9061, 0.8749, 0.9728], ["O", 0.3348, 0.4991, 0.7074], ["Hf", 0.5046, 0.145, 0.5803], ["O", 0.5739, 0.1242, 0.5206], ["O", 0.7452, 0.0044, 0.7874], ["O", 0.8054, 0.9881, 0.6004], ["O", 0.1807, 0.5799, 0.6499], ["O", 0.4462, 0.692, 0.8158], ["Hf", 0.0809, 0.2663, 0.8018], ["Al", 0.7919, 0.6692, 0.7191], ["O", 0.8103, 0.5717, 0.7619], ["Hf", 0.5552, 0.756, 0.6564], ["O", 0.3228, 0.9644, 0.9495], ["O", 0.2689, 0.7309, 0.5625], ["O", 0.194, 0.6483, 0.7512], ["O", 0.8843, 0.866, 0.5249], ["O", 0.5885, 0.6132, 0.6219], ["O", 0.4189, 0.787, 0.6257], ["O", 0.6693, 0.9843, 0.9548], ["O", 0.8424, 0.1822, 0.6572], ["O", 0.0243, 0.683, 0.7907], ["Hf", 0.227, 0.577, 0.587], ["O", 0.173, 0.2386, 0.5456], ["Hf", 0.9019, 0.5671, 0.9002], ["Hf", 0.4449, 0.2404, 0.909], ["Al", 0.7, 0.4271, 0.6692], ["O", 0.2735, 0.0028, 0.85], ["O", 0.6214, 0.1811, 0.7581], ["Al", 0.8381, 0.3445, 0.8294], ["O", 0.4344, 0.3806, 0.9571], ["O", 0.5071, 0.9921, 0.6074], ["O", 0.2935, 0.1984, 0.9226], ["Hf", 0.6133, 0.678, 0.9114], ["Hf", 0.0112, 0.1771, 0.6835], ["O", 0.5542, 0.5102, 0.5468], ["O", 0.5907, 0.569, 0.7793], ["O", 0.6015, 0.1149, 0.6846], ["O", 0.4355, 0.7063, 0.7107], ["Hf", 0.1473, 0.6545, 0.9194], ["O", 0.0151, 0.2674, 0.9414], ["Hf", 0.1379, 0.1747, 0.9095], ["O", 0.0626, 0.5652, 0.873], ["O", 0.7537, 0.339, 0.7098], ["O", 0.3672, 0.521, 0.6028], ["O", 0.2604, 0.2164, 0.7839], ["Hf", 0.5331, 0.0264, 0.7355], ["O", 0.8373, 0.6013, 0.8426], ["O", 0.9361, 0.7869, 0.875], ["Hf", 0.8689, 0.9485, 0.7423], ["O", 0.6848, 0.8287, 0.6266], ["O", 0.9104, 0.6949, 0.6819], ["Hf", 0.8843, 0.7515, 0.8169], ["Hf", 0.4811, 0.9198, 0.926], ["Hf", 0.1651, 0.0885, 0.5803], ["O", 0.7137, 0.4251, 0.6122], ["O", 0.2123, 0.94, 0.6081], ["Hf", 0.3581, 0.0889, 0.8117], ["Al", 0.8823, 0.5922, 0.6445], ["Hf", 0.6677, 0.1297, 0.9246], ["O", 0.0169, 0.5305, 0.7112], ["O", 0.9658, 0.3378, 0.69], ["Hf", 0.4449, 0.3943, 0.7209], ["O", 0.3148, 0.5226, 0.8234], ["O", 0.549, 0.878, 0.7722], ["Al", 0.8846, 0.3269, 0.9291], ["Al", 0.3687, 0.7157, 0.8633], ["O", 0.5894, 0.8343, 0.8828], ["O", 0.1545, 0.2764, 0.6693], ["O", 0.8612, 0.7782, 0.7492], ["O", 0.656, 0.7117, 0.7116], ["Hf", 0.8392, 0.8301, 0.5896], ["O", 0.7923, 0.2231, 0.9359], ["O", 0.9401, 0.3572, 0.7875], ["Hf", 0.0846, 0.4307, 0.6596], ["O", 0.5464, 0.9118, 0.6873], ["O", 0.9638, 0.2669, 0.5898], ["O", 0.6071, 0.5946, 0.9729], ["Hf", 0.8761, 0.0594, 0.8383], ["O", 0.3686, 0.8428, 0.8879], ["Hf", 0.8486, 0.3988, 0.5716], ["Hf", 0.9897, 0.8927, 0.9177], ["Hf", 0.6875, 0.6069, 0.5679], ["O", 0.5179, 0.7771, 0.9565], ["Hf", 0.8353, 0.1469, 0.5964], ["Hf", 0.2795, 0.6501, 0.6982], ["Hf", 0.8879, 0.437, 0.7337], ["Al", 0.2425, 0.9292, 0.9002], ["O", 0.6984, 0.0507, 0.8632], ["O", 0.8242, 0.6614, 0.6017], ["O", 0.7843, 0.509, 0.5346], ["O", 0.4069, 0.2187, 0.8429], ["O", 0.0759, 0.0273, 0.5367], ["O", 0.1466, 0.4269, 0.596], ["Hf", 0.3692, 0.9044, 0.5861], ["O", 0.8952, 0.0101, 0.8968], ["Hf", 0.637, 0.1758, 0.8234]]}, "structure_after_r2scan": {"lattice_angstrom": [[12.272, 0.0, 0.0], [0.0, 12.272, 0.0], [0.0, 0.0, 30.954]], "sites_fractional": [["Ga", 0.9817, 0.9615, 0.4976], ["Ga", 0.2623, 0.279, 0.4991], ["Ga", 0.0358, 0.5165, 0.4929], ["Ga", 0.2267, 0.7158, 0.5049], ["Ga", 0.4941, 0.9988, 0.491], ["Ga", 0.6961, 0.2085, 0.4997], ["Ga", 0.4711, 0.4615, 0.4977], ["Ga", 0.7774, 0.7836, 0.4896], ["Sb", 0.1317, 0.3761, 0.4421], ["Sb", 0.3604, 0.1257, 0.4483], ["Sb", 0.1237, 0.8567, 0.4495], ["Sb", 0.3764, 0.6228, 0.4521], ["Sb", 0.6179, 0.3642, 0.4483], ["Sb", 0.865, 0.1144, 0.4533], ["Sb", 0.6282, 0.8819, 0.443], ["Sb", 0.8805, 0.6237, 0.4493], ["Ga", 0.9943, 0.2458, 0.3994], ["Ga", 0.2437, 0.9943, 0.3985], ["Ga", 0.9976, 0.7445, 0.3962], ["Ga", 0.257, 0.5056, 0.3963], ["Ga", 0.4929, 0.2438, 0.3973], ["Ga", 0.753, 0.004, 0.3949], ["Ga", 0.4981, 0.7471, 0.3984], ["Ga", 0.7492, 0.4965, 0.3995], ["Sb", 0.125, 0.125, 0.3469], ["Sb", 0.375, 0.375, 0.3469], ["Sb", 0.125, 0.625, 0.3469], ["Sb", 0.375, 0.875, 0.3469], ["Sb", 0.625, 0.125, 0.3469], ["Sb", 0.875, 0.375, 0.3469], ["Sb", 0.625, 0.625, 0.3469], ["Sb", 0.875, 0.875, 0.3469], ["Ga", 0.0, 0.0, 0.2973], ["Ga", 0.25, 0.25, 0.2973], ["Ga", 0.0, 0.5, 0.2973], ["Ga", 0.25, 0.75, 0.2973], ["Ga", 0.5, 0.0, 0.2973], ["Ga", 0.75, 0.25, 0.2973], ["Ga", 0.5, 0.5, 0.2973], ["Ga", 0.75, 0.75, 0.2973], ["Sb", 0.125, 0.375, 0.2478], ["Sb", 0.375, 0.125, 0.2478], ["Sb", 0.125, 0.875, 0.2478], ["Sb", 0.375, 0.625, 0.2478], ["Sb", 0.625, 0.375, 0.2478], ["Sb", 0.875, 0.125, 0.2478], ["Sb", 0.625, 0.875, 0.2478], ["Sb", 0.875, 0.625, 0.2478], ["Ga", 0.0, 0.25, 0.1982], ["Ga", 0.25, 0.0, 0.1982], ["Ga", 0.0, 0.75, 0.1982], ["Ga", 0.25, 0.5, 0.1982], ["Ga", 0.5, 0.25, 0.1982], ["Ga", 0.75, 0.0, 0.1982], ["Ga", 0.5, 0.75, 0.1982], ["Ga", 0.75, 0.5, 0.1982], ["Sb", 0.125, 0.125, 0.1487], ["Sb", 0.375, 0.375, 0.1487], ["Sb", 0.125, 0.625, 0.1487], ["Sb", 0.375, 0.875, 0.1487], ["Sb", 0.625, 0.125, 0.1487], ["Sb", 0.875, 0.375, 0.1487], ["Sb", 0.625, 0.625, 0.1487], ["Sb", 0.875, 0.875, 0.1487], ["Ga", 0.0014, 0.0002, 0.0964], ["Ga", 0.2493, 0.2522, 0.0983], ["Ga", 0.9975, 0.4994, 0.0979], ["Ga", 0.2473, 0.7577, 0.0969], ["Ga", 0.4996, 0.0029, 0.0963], ["Ga", 0.7531, 0.2468, 0.0967], ["Ga", 0.5006, 0.5004, 0.0996], ["Ga", 0.7522, 0.7485, 0.1019], ["Sb", 0.1253, 0.38, 0.0466], ["Sb", 0.378, 0.1404, 0.0458], ["Sb", 0.1274, 0.8828, 0.044], ["Sb", 0.3772, 0.626, 0.0495], ["Sb", 0.6361, 0.3896, 0.049], ["Sb", 0.8725, 0.1178, 0.0437], ["Sb", 0.638, 0.8699, 0.0505], ["Sb", 0.8686, 0.6265, 0.0494], ["Ga", 0.0255, 0.2264, 0.0006], ["Ga", 0.2382, 0.0344, 0.995], ["Ga", 0.9967, 0.7402, 0.9998], ["Ga", 0.22, 0.5408, 0.0018], ["Ga", 0.488, 0.2997, 0.0022], ["Ga", 0.7802, 0.9562, 0.994], ["Ga", 0.5392, 0.7152, 0.0062], ["Ga", 0.735, 0.5268, 0.9937], ["O", 0.1419, 0.5919, 0.5253], ["O", 0.1524, 0.7778, 0.6851], ["O", 0.1397, 0.4253, 0.7977], ["O", 0.2477, 0.5376, 0.94], ["O", 0.9684, 0.854, 0.6192], ["Al", 0.0687, 0.3355, 0.5648], ["O", 0.6876, 0.7738, 0.8057], ["O", 0.1031, 0.0173, 0.9045], ["O", 0.3979, 0.4059, 0.8778], ["O", 0.1619, 0.2886, 0.8599], ["O", 0.7744, 0.2585, 0.5488], ["O", 0.3621, 0.2729, 0.7038], ["O", 0.7601, 0.6814, 0.9165], ["Hf", 0.47, 0.5299, 0.8295], ["O", 0.4277, 0.6154, 0.8961], ["O", 0.9428, 0.4879, 0.6217], ["Hf", 0.232, 0.1813, 0.7178], ["O", 0.2135, 0.6901, 0.8591], ["O", 0.999, 0.8974, 0.7153], ["O", 0.9982, 0.1647, 0.8417], ["O", 0.3642, 0.3734, 0.5186], ["O", 0.0225, 0.0841, 0.6266], ["Hf", 0.5372, 0.7237, 0.7616], ["O", 0.1284, 0.1318, 0.9776], ["Hf", 0.29, 0.3586, 0.8264], ["O", 0.8815, 0.4008, 0.877], ["O", 0.8319, 0.47, 0.951], ["O", 0.0756, 0.2108, 0.7426], ["O", 0.4805, 0.2963, 0.5983], ["Hf", 0.6463, 0.9936, 0.6406], ["O", 0.13, 0.6557, 0.9877], ["O", 0.3598, 0.0683, 0.7434], ["O", 0.982, 0.4149, 0.532], ["O", 0.6997, 0.7511, 0.5391], ["O", 0.146, 0.0616, 0.6899], ["Hf", 0.0268, 0.725, 0.7253], ["Al", 0.7051, 0.5505, 0.8104], ["O", 0.4234, 0.9086, 0.5283], ["O", 0.4337, 0.3952, 0.7896], ["O", 0.8511, 0.9393, 0.8067], ["O", 0.5847, 0.2549, 0.8758], ["O", 0.7053, 0.4085, 0.8133], ["Hf", 0.5033, 0.4526, 0.607], ["Hf", 0.63, 0.9239, 0.8215], ["Hf", 0.1408, 0.5878, 0.8146], ["O", 0.5455, 0.2133, 0.9591], ["O", 0.887, 0.1165, 0.7329], ["Al", 0.3761, 0.492, 0.9234], ["O", 0.4896, 0.0731, 0.9046], ["O", 0.6539, 0.1392, 0.6048], ["O", 0.1381, 0.8241, 0.9182], ["O", 0.7861, 0.2135, 0.8207], ["O", 0.6127, 0.5774, 0.8597], ["O", 0.5117, 0.0644, 0.8086], ["O", 0.768, 0.9693, 0.6852], ["O", 0.3277, 0.0901, 0.5734], ["O", 0.5511, 0.4287, 0.6744], ["O", 0.974, 0.6857, 0.9395], ["O", 0.7803, 0.5416, 0.6821], ["Hf", 0.7286, 0.177, 0.718], ["Hf", 0.0849, 0.9197, 0.6569], ["O", 0.9038, 0.8763, 0.9744], ["O", 0.3418, 0.5046, 0.7124], ["Hf", 0.4939, 0.1454, 0.5791], ["O", 0.5701, 0.1239, 0.5205], ["O", 0.6867, 0.0311, 0.7629], ["O", 0.7934, 0.9937, 0.5951], ["O", 0.1821, 0.5797, 0.6518], ["O", 0.432, 0.6919, 0.8151], ["Hf", 0.0681, 0.2733, 0.8018], ["Al", 0.7826, 0.6722, 0.7182], ["O", 0.7968, 0.5751, 0.7616], ["Hf", 0.5464, 0.7559, 0.6566], ["O", 0.3081, 0.9687, 0.9472], ["O", 0.2641, 0.7372, 0.5626], ["O", 0.1847, 0.6513, 0.7529], ["O", 0.8808, 0.8631, 0.5245], ["O", 0.5803, 0.6142, 0.6224], ["O", 0.4093, 0.7899, 0.6271], ["O", 0.6773, 0.9969, 0.954], ["O", 0.8264, 0.1852, 0.6596], ["O", 0.0098, 0.6913, 0.7909], ["Hf", 0.2228, 0.5809, 0.5879], ["O", 0.1644, 0.24, 0.5465], ["Hf", 0.8821, 0.5799, 0.9006], ["Hf", 0.431, 0.2457, 0.909], ["Al", 0.6935, 0.4308, 0.6694], ["O", 0.2613, 0.0054, 0.8483], ["O", 0.5959, 0.2329, 0.7559], ["Al", 0.8253, 0.3511, 0.829], ["O", 0.4216, 0.3853, 0.9579], ["O", 0.493, 0.9974, 0.6095], ["O", 0.2794, 0.2019, 0.923], ["Hf", 0.6064, 0.6897, 0.9088], ["Hf", 0.9975, 0.1825, 0.6832], ["O", 0.5501, 0.5082, 0.5473], ["O", 0.5762, 0.5672, 0.7789], ["O", 0.6011, 0.113, 0.6872], ["O", 0.4292, 0.7133, 0.712], ["Hf", 0.1319, 0.6592, 0.9188], ["O", 0.0013, 0.2775, 0.9422], ["Hf", 0.1234, 0.1808, 0.9096], ["O", 0.0446, 0.5729, 0.8734], ["O", 0.7481, 0.3466, 0.7109], ["O", 0.3622, 0.522, 0.6014], ["O", 0.243, 0.2218, 0.7849], ["Hf", 0.5231, 0.0239, 0.7349], ["O", 0.8225, 0.6057, 0.8405], ["O", 0.931, 0.8046, 0.8676], ["Hf", 0.8509, 0.9521, 0.7368], ["O", 0.6693, 0.8311, 0.6231], ["O", 0.9032, 0.6981, 0.6822], ["Hf", 0.8631, 0.7525, 0.8144], ["Hf", 0.4629, 0.9217, 0.9219], ["Hf", 0.1557, 0.0899, 0.5811], ["O", 0.7092, 0.4275, 0.6127], ["O", 0.2041, 0.9438, 0.6107], ["Hf", 0.345, 0.0943, 0.8105], ["Al", 0.8746, 0.5984, 0.6438], ["Hf", 0.6556, 0.1341, 0.9216], ["O", 0.0119, 0.536, 0.7114], ["O", 0.9563, 0.3443, 0.6891], ["Hf", 0.4478, 0.39, 0.7243], ["O", 0.2982, 0.5269, 0.8264], ["O", 0.5189, 0.8833, 0.7754], ["Al", 0.8711, 0.3368, 0.9279], ["Al", 0.3534, 0.7153, 0.8621], ["O", 0.5748, 0.8473, 0.877], ["O", 0.144, 0.2807, 0.6691], ["O", 0.8499, 0.7822, 0.7485], ["O", 0.6473, 0.7152, 0.7116], ["Hf", 0.8292, 0.8356, 0.5886], ["O", 0.7792, 0.2315, 0.9304], ["O", 0.9264, 0.364, 0.7873], ["Hf", 0.0777, 0.4355, 0.6591], ["O", 0.5419, 0.9125, 0.6883], ["O", 0.9568, 0.2733, 0.5926], ["O", 0.6138, 0.607, 0.9716], ["Hf", 0.862, 0.073, 0.8436], ["O", 0.3518, 0.8434, 0.8861], ["Hf", 0.8423, 0.4036, 0.5715], ["Hf", 0.9798, 0.8941, 0.9165], ["Hf", 0.6791, 0.6112, 0.5677], ["O", 0.5147, 0.7888, 0.9545], ["Hf", 0.8242, 0.1517, 0.5983], ["Hf", 0.2769, 0.6502, 0.7012], ["Hf", 0.8813, 0.4435, 0.7326], ["Al", 0.2276, 0.9336, 0.8982], ["O", 0.6893, 0.06, 0.8567], ["O", 0.8143, 0.6676, 0.6019], ["O", 0.7792, 0.5148, 0.5351], ["O", 0.3866, 0.2225, 0.8442], ["O", 0.0718, 0.0245, 0.5373], ["O", 0.1398, 0.4321, 0.596], ["Hf", 0.3594, 0.9046, 0.5863], ["O", 0.8848, 0.0186, 0.9005], ["Hf", 0.6194, 0.1975, 0.8186]]}, "definitions": "The barrier for holes is the channel's valence edge less the insulator's, and that for electrons is the insulator's conduction edge less the channel's. By our own rule, the glass's valence edge passes over one filled level for every 20 anions, which in oxides usually puts it 0.2 to 0.7 eV under the highest, and with nitrogen can put it further. Its conduction edge passes over up to as many empty levels that are spread over fewer than ten atoms.", "run_times": ["r²SCAN and HSE06 on the channel's crystal in our DFT code (8 atoms): 64 s on 16 vCPUs (AMD EPYC).", "melt, quench and vibrations of the glass with PET-MAD, 6 runs (116 atoms): 1,861 to 2,797 s each on 4 vCPUs (AMD EPYC).", "r²SCAN relaxation of the glass in our DFT code, 6 runs (116 atoms): 190 to 754 s each on 16 vCPUs (AMD EPYC, Intel Xeon).", "levels of the glass in our DFT code, once with HSE06 and twice with dielectric-dependent PBE0, 6 runs (116 atoms): 586 to 992 s each on 16 vCPUs (AMD EPYC, Intel Xeon).", "melt and quench of the insulator on the channel with PET-MAD, 10 runs (245 atoms): 1,078 to 1,524 s each on 16 vCPUs (AMD EPYC).", "r²SCAN relaxation of the stack in our DFT code, 10 runs (245 atoms): 314 to 802 s each on 16 vCPUs (AMD EPYC, Intel Xeon)."]}